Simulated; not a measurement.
{"formula": "Cu2SF", "space_group": "Imma", "property": "optical response and colour of a metal", "method": {"name": "r²SCAN", "program": "dft", "known_error": "In our tests on 21 metals, its reflectance near 633 nm missed the measured one by 4 percentage points in the median, but by 19 to 28 in copper, TiN and AuAl₂, and in an earlier test by 38 in VN."}, "notes": ["The spectrum is that of independent particles, without local fields or spin–orbit coupling. The free electrons' damping isn't calculated, but taken as 0.1 eV. The transitions between bands are smeared by 0.1 eV, and their lifetimes, which would smooth peaks and dips, are left out.", "A reflectance is a flat surface's at normal incidence, and the colour is that of its mirror reflection in daylight. They and ε are means over polarisations. The film is free-standing and has that mean ε, and the sunlight is AM1.5G. The sphere is far smaller than the wavelength, and a value for a range is a mean over photon energy. The dip is the lowest clear local minimum from 390 to 750 nm, and its place is only rough.", "r²SCAN puts the filled d bands of Cu too high, so any transitions from them begin too low, in a true metal by some tenths of an eV.", "The lowest plasmon is taken as the first energy at which ε₁ rises through zero with an ε₂ under 2, or under 5 if that zero is sharp. The strongest peak of energy loss can lie far higher."], "values": {"unscreened_plasma_energy_of_free_electrons_eV": 3.42, "least_unscreened_plasma_energy_over_polarisations_eV": 1.6, "polarisation_of_plasmon_and_onset": "along a", "lowest_plasmon_eV": 2.78, "interband_onset_eV": null, "width_of_clear_window_above_plasmon_eV": 1.43, "reflectance_percent": {"450 nm": 12, "550 nm": 32, "633 nm": 43, "650 nm": 45}, "permittivity_at_633_nm": {"ε1": -3.1, "ε2": 4.7}, "dip_in_reflectance": {"wavelength_nm": 420, "reflectance_percent": 8}, "interband_ε2": {"0.5 eV": 20, "0.75 eV": 14, "1 eV": 8.2, "1.25 eV": 7.3, "1.5 eV": 5.7, "2 eV": 3.8, "3 eV": 1.2, "5 eV": 5.1}, "plasmonic_quality_−ε1/ε2_at_633_nm": 0.65, "colour_CIELAB": {"L*": 62, "a*": 8, "b*": 36, "C*": 37}, "sunlight_absorbed_by_an_opaque_piece_percent": 53, "daylight_through_a_10_nm_film_percent": 77, "width_of_hyperbolic_range_eV": 0.0, "absorption_of_a_small_sphere_in_water_um2_per_um3": {"400 to 700 nm": 27, "700 to 1350 nm": 21}, "mean_interband_ε2_from_800_to_2500_nm": 11}, "structure": {"cell": {"a": 3.981, "b": 4.771, "c": 11.691}, "sites": [["Cu", "4e", 0, 0.25, 0.1004], ["Cu", "4e", 0, 0.25, 0.6902], ["S", "4e", 0, 0.25, 0.8926], ["F", "4e", 0, 0.25, 0.354]], "relaxed_in": "r²SCAN", "starting_structure": "a calculated one from the Alexandria database"}, "ground_state": {"method": "r²SCAN", "program": "dft", "energy_above_hull_meV_per_atom": 81, "magnetic_order": "none"}, "notes_on_the_results": {"notes": ["The free electrons' plasma energy is 3.42 eV (4.1 along a, 4.0 along b and 1.6 along c). The plasmon is given for light polarised along a, where the crystal conducts best. With the transitions between bands, the lowest plasmon lies at 2.78 eV, where that polarisation's ε₁ rises through zero and ε₂, with the free electrons' part, is 0.81. By axis, the lowest plasmons are: 2.78 eV along a, 2.02 eV along b and 2.40 eV (a zero at 0.42 eV is too damped) along c.", "Up to 8 eV, the mean ε₂ of the transitions between bands has local peaks of 1.5 at 3.2 eV and 5.1 at 5.0 eV. For light polarised along a, the ε₂ of the transitions between bands is already over 1 at 0.3 eV, the lowest energy that is looked at, so no onset is given. But it falls under 1 higher up. Counting only energies below 5 eV, it stays there longest from 2.70 eV, and that stretch ends at 4.21 eV. It stays under 1 from the plasmon up to 4.21 eV, which is a clear window of 1.43 eV.", "At 633 nm, by axis, ε is −2.4 + 2.9i along a, −0.24 + 1.6i along b and −6.6 + 9.5i along c. Depending on the polarisation, it reflects 48% along a, 22% along b and 60% along c, a contrast of 37 points by the unrounded values.", "Between 0.5 and 5 eV, a small sphere of it in water absorbs with its most prominent peak at 1.65 eV, where its cross-section for each volume is 58 μm² per μm³ and ε is −3.3 + 1.5i for the polarisation that absorbs most. The sphere's plasmon needs ε₁ near −3.5 and a small ε₂.", "From 0.86 eV to 1.81 eV, ε₁ is negative for one polarisation and positive for another, and that is the widest of several such stretches. But to count as hyperbolic it has to be larger in size than ε₂ in both, and no such range is 0.05 eV wide. Within that stretch it comes nearest at 0.96 eV, where ε is −20 + 9.9i along a, −14 + 8.7i along b and 6.5 + 8.8i along c."]}, "run_times": {"this_property": ["r²SCAN single point with independent-particle optics (8 atoms, 540 k-points, 270-point k-mesh for the optics, 87 bands, k·p interpolation between the k-points): 45 s on 4 vCPUs (AMD EPYC)."]}}